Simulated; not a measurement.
{"formula": "Ba2TiSe2S2", "space_group": "I4/mmm", "property": "spin–orbit splittings at the band edges", "method": {"name": "r²SCAN with spin–orbit coupling", "program": "dft", "known_error": "In our tests on 11 semiconductors with no atom heavier than tellurium, r²SCAN's split-off energies were typically 5% under the measured ones (in Carrier and Wei, arXiv:cond-mat/0403409), while its gaps are usually too narrow, and its spin splittings have had only one test against measurement (Sakano et al., arXiv:1205.3005)."}, "notes": ["The bands, and so the gap, were made self-consistent with spin–orbit coupling, with no atom moved."], "caution": "The crystal's structure or ground state is in some doubt; see the notes after the results.", "values": {"r²SCAN_gap_without_the_coupling_eV": 0.06, "r²SCAN_gap_with_the_coupling_eV": 0.0}, "structure": {"cell": {"a": 4.782, "c": 16.252}, "sites": [["Ba", "4e", 0, 0, 0.3616], ["Ti", "2a", 0, 0, 0], ["Se", "4e", 0, 0, 0.1615], ["S", "4c", 0, 0.5, 0]], "relaxed_in": "r²SCAN+rVV10", "starting_structure": "a guess, made by putting other elements into another crystal's structure, and relaxing or resizing it with learned potentials"}, "ground_state": {"method": "r²SCAN+rVV10", "program": "dft", "energy_above_hull_meV_per_atom": 0, "magnetic_order": "none"}, "notes_on_the_results": {"notes": ["With the coupling any gap is under 0.05 eV in this functional, so there are no band edges to tell of.", "HSE06 with the coupling keeps a gap, of 0.38 eV.", "The remaining notes are on the crystal's structure and ground state.", "In r²SCAN+rVV10, a gap as narrow as this crystal's is often half the real one, or less."]}, "run_times": {"this_property": ["r²SCAN single point, 2 runs (7 atoms): 7 s (75 k-points) and 15 s (512 k-points) on 4 vCPUs (AMD EPYC).", "r²SCAN single point with band energies, 2 runs (7 atoms, 243 k-points): 12 s (bands at 13 k-points) and 24 s (bands at 127 k-points) on 4 vCPUs (AMD EPYC).", "r²SCAN+SOC single point with band energies (7 atoms, 147 k-points, with a search for the band edges over many further k-points): 14 s on 16 vCPUs (AMD EPYC).", "Together these used 7.6 vCPU-minutes."]}}